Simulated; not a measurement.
{"formula": "MnCrO4", "space_group": "P2/c", "property": "band gap", "method": {"name": "HSE06, without phonons or spin–orbit coupling", "program": "dft", "known_error": "In our tests on 44 magnetic insulators of 3d metals, HSE06 missed the measured gap, mostly an edge of absorption, by 0.7 eV on average, and was usually too wide."}, "notes": ["The least direct gap is taken within one spin.", "HSE06's band edges were sought on its k-mesh, at points where the ground state's bands lie at or near their edges, and where its own levels pointed to a narrower gap. So a place that symmetry doesn't fix is usually taken from those bands, and is only rough.", "HSE06 can hold up moments and open a false gap in a compound that is really a metal, as many with one d electron or a mixed valence are.", "Coordinates of k are in the reciprocal axes of the conventional cell.", "The remaining notes are on the crystal's structure and ground state.", "r²SCAN+U can choose the wrong magnetic order, or give one to a crystal that really has none."], "caution": "The crystal's structure or ground state is in some doubt; see the notes after the results.", "structure": {"cell": {"a": 4.287, "b": 5.316, "c": 4.881, "beta": 89.3}, "sites": [["Mn", "2e", 0, 0.142, 0.25], ["Cr", "2f", 0.5, 0.6405, 0.25], ["O", "4g", 0.2345, 0.1144, 0.9191], ["O", "4g", 0.2622, 0.3873, 0.4172]], "relaxed_in": "r²SCAN+U (U = 1.7 eV on Mn and 1 eV on Cr)", "starting_structure": "a guess, made by putting other elements into another crystal's structure, and relaxing or resizing it with learned potentials"}, "values": {"band_gap_eV": 1.32, "gap_type": "indirect", "valence_top_at": "near k = (0.2, 0.02, 0.46)", "conduction_bottom_at": "zone-boundary point k = (0.5, 0, 0)", "least_direct_gap_eV": 1.53, "least_direct_gap_at": "Γ", "sizes_of_the_largest_moments_within_atomic_spheres_μB": {"Mn": 2.67, "Cr": 1.74}}, "ground_state": {"method": "r²SCAN+U", "program": "dft", "energy_above_hull_meV_per_atom": 46, "band_gap_eV": 0.0, "magnetic_order": "ferromagnetic"}, "notes_on_the_results": {"notes": ["Both edges belong to the majority spin.", "The structure was relaxed as a metal's, since r²SCAN+U leaves it no gap.", "The remaining notes are on the crystal's structure and ground state.", "The gap depends on the magnetic order: on the k-points of the final runs in r²SCAN+U, an order with opposed spins at +10.1 meV per Mn or Cr atom has a gap of about 0.4 eV, where the given order has none.", "The crystal comes out as a metal with its U, which suits insulators: a U favours moments, and an order of charges or orbitals that would open a gap can be missed."]}, "run_times": {"this_property": ["HSE06 single point with band energies, 2 runs (12 atoms, 144 k-points, spin-polarised): 84 s (bands at 8 k-points) and 94 s (bands at 5 k-points) on 16 vCPUs (Intel Xeon)."]}}